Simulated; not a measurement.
{"formula": "Sc5Co4Sn", "space_group": "P4/mmm", "property": "electric field gradients and quadrupole couplings", "method": {"name": "r²SCAN", "program": "dft", "known_error": "In our tests on 74 crystals, none a known magnet or with a U, 83 quadrupole couplings lay typically 10% from the measured ones, but small ones can be far off, and in four salts with nearly degenerate d orbitals Fe's Mössbauer splittings were mostly 1.6 to 3 times too large."}, "notes": ["The gradients are for atoms at rest. Vzz is the tensor's principal value of largest size. A coupling is the size of eQVzz/h, for the isotope's tabulated quadrupole moment Q (Stone, IAEA, INDC(NDS)-0833, 2021). A site's number counts its element's sites in the structure's order.", "Spin–orbit coupling is left out, which can move the gradients at and beside Sn. In our tests it moved some heavy elements' by next to nothing, and Bi's in Bi₂Se₃ by over half.", "The gradients are those of the magnetic state, whose order, uneven filling of the orbitals or slight distortion can give a site a gradient or an asymmetry that the structure's symmetry forbids. Where it makes a site's atoms differ, the largest is given. An NQR line leaves out the hyperfine field of that order, which would split it.", "The remaining notes are on the crystal's structure and ground state.", "r²SCAN puts the magnetic metals Cr, Fe and Co too low in energy beside many of their compounds, so one that has been made can seem unstable, most of all where that element is among its competing phases.", "r²SCAN can give a metal moments that are too large, or that the real one lacks, and can choose the wrong order."], "caution": "Some of these results are doubtful; see the notes after them.", "structure": {"cell": {"a": 3.204, "c": 16.566}, "sites": [["Sc", "1a", 0, 0, 0], ["Sc", "2g", 0, 0, 0.1873], ["Sc", "2g", 0, 0, 0.3732], ["Co", "2h", 0.5, 0.5, 0.0945], ["Co", "2h", 0.5, 0.5, 0.2861], ["Sn", "1d", 0.5, 0.5, 0.5]], "relaxed_in": "r²SCAN", "starting_structure": "a calculated one from the Alexandria database"}, "values": {"sites": {"Sc1": {"Vzz_1e21_V_per_m2": 0.29, "asymmetry": 0.0, "Vzz_axis": "along c", "isotope": "45Sc", "quadrupole_coupling_size_MHz": 1.53, "highest_NQR_line_MHz": 0.328}, "Sc2": {"Vzz_1e21_V_per_m2": -0.35, "asymmetry": 0.0, "Vzz_axis": "along c", "isotope": "45Sc", "quadrupole_coupling_size_MHz": 1.84, "highest_NQR_line_MHz": 0.394}, "Sc3": {"Vzz_1e21_V_per_m2": 0.84, "asymmetry": 0.0, "Vzz_axis": "along c", "isotope": "45Sc", "quadrupole_coupling_size_MHz": 4.45, "highest_NQR_line_MHz": 0.953}, "Co1": {"Vzz_1e21_V_per_m2": -0.29, "asymmetry": 0.0, "isotope": "59Co", "quadrupole_coupling_size_MHz": 2.98, "highest_NQR_line_MHz": 0.639}, "Co2": {"Vzz_1e21_V_per_m2": 2.39, "asymmetry": 0.0, "isotope": "59Co", "quadrupole_coupling_size_MHz": 24.3, "highest_NQR_line_MHz": 5.21}, "Sn": {"Vzz_1e21_V_per_m2": -11.6, "asymmetry": 0.0}}}, "ground_state": {"method": "r²SCAN", "program": "dft", "energy_above_hull_meV_per_atom": 50, "magnetic_order": "ferromagnetic"}, "notes_on_the_results": {"notes": ["At Co1, Co2 and Sn, a coarser mesh of k-points may change the gradient by up to a quarter, or by 0.04 × 10²¹ V/m² where it is small."]}, "run_times": {"this_property": ["r²SCAN single point with electric field gradients, 2 runs (10 atoms, spin-polarised): 51 s (1,176 k-points) and 93 s (2,352 k-points) on 16 vCPUs (AMD EPYC)."]}}